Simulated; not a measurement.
{"formula": "Dy6FeTe2", "space_group": "P-62m", "property": "shifts of the vibrations at Γ with pressure", "method": {"name": "harmonic modes at Γ, from force constants by displacements in r²SCAN+rVV10, in cells with 2% less and more volume, with the shape and atoms relaxed, in the same magnetic order", "program": "Our DFT code, with our own scripts for the modes and their slopes", "known_error": "In our only test on a metal, Sb, the slope was nearly twice the measured one, while in 14 insulators without moments, half of 62 measured slopes, all under 10 cm⁻¹ per GPa, were met within 0.4."}, "notes": ["A Grüneisen parameter is −d ln ν/d ln V, and a slope is that times the frequency over the bulk modulus, both at zero pressure and 0 K.", "In our tests, two codes' Grüneisen parameters differed by up to 0.15 for lines above 170 cm⁻¹, and mostly by up to 0.4 for those from 90 to 150, and none under 90 was compared. For a line near 90 cm⁻¹ that pressure softens fast, they were −5.9 and −4.4.", "In our tests on 20 non-magnetic metals in r²SCAN, 1.5 times the k-points along each axis changed the highest line's Grüneisen parameter by 3% or less in 18, and by 10 and 14% in the other two.", "The k-points can move a metal's low modes far: in our tests a denser mesh raised one by half in one metal, and made a large imaginary one real in another.", "Our tests of these vibrations against measurement had no crystal with a partly filled 4f shell in the core.", "The values leave out spin–orbit coupling.", "The remaining notes are on the crystal's structure and ground state.", "Dy is calculated as trivalent, with its 4f electrons held in the core, so their moment and levels are left out. Its PAW file is pslibrary's, regenerated with an added f projector that was set by agreement with VASP.", "The ground state's values with spin–orbit coupling are our DFT code's without it, plus the changes that VASP finds in r²SCAN, since our DFT code can't add it with our PAW files that hold 4f electrons in the core.", "r²SCAN+rVV10 can give a metal moments that are too large, or that the real one lacks, and can choose the wrong order."], "caution": "Some of these results are doubtful; see the notes after them.", "structure": {"cell": {"a": 8.253, "c": 3.996}, "sites": [["Dy", "3f", 0.4004, 0, 0], ["Dy", "3g", 0.7622, 0, 0.5], ["Fe", "1a", 0, 0, 0], ["Te", "2d", "1/3", "2/3", 0.5]], "relaxed_in": "r²SCAN+rVV10", "starting_structure": "a measured one from the Crystallography Open Database"}, "values": {"highest_mode_slope_cm-1_per_GPa": 2.0, "highest_mode_gruneisen_parameter": 0.61, "least_gruneisen_parameter_of_modes_from_50_cm-1": 0.0, "modes": [{"frequency_cm-1": 60, "symmetry": "E′", "allowed_in": "Raman and infrared", "gruneisen_parameter": 1.4, "slope_cm-1_per_GPa": 1.4, "kinetic_energy_and_motion": "Dy 64%, Te 18%, Fe 18%"}, {"frequency_cm-1": 75, "symmetry": "E′", "allowed_in": "Raman and infrared", "gruneisen_parameter": 1.2, "slope_cm-1_per_GPa": 1.5, "kinetic_energy_and_motion": "Dy 85%"}, {"frequency_cm-1": 77, "symmetry": "A2′", "allowed_in": "neither Raman nor infrared", "gruneisen_parameter": 2.0, "slope_cm-1_per_GPa": 2.6, "kinetic_energy_and_motion": "Dy 100%"}, {"frequency_cm-1": 78, "symmetry": "A2″", "allowed_in": "infrared", "gruneisen_parameter": 0.3, "slope_cm-1_per_GPa": 0.3, "kinetic_energy_and_motion": "Dy 60%, Te 35%"}, {"frequency_cm-1": 83, "symmetry": "A1′", "allowed_in": "Raman", "gruneisen_parameter": 1.0, "slope_cm-1_per_GPa": 1.4, "kinetic_energy_and_motion": "Dy 100%"}, {"frequency_cm-1": 84, "symmetry": "E″", "allowed_in": "Raman", "gruneisen_parameter": 0.0, "slope_cm-1_per_GPa": 0.0, "kinetic_energy_and_motion": "Dy 100%"}, {"frequency_cm-1": 95, "symmetry": "A1″", "allowed_in": "neither Raman nor infrared", "gruneisen_parameter": 2.0, "slope_cm-1_per_GPa": 3.1, "kinetic_energy_and_motion": "Te 100%; stretches Dy–Te"}, {"frequency_cm-1": 95, "symmetry": "E″", "allowed_in": "Raman", "gruneisen_parameter": 1.6, "slope_cm-1_per_GPa": 2.4, "kinetic_energy_and_motion": "Dy 100%"}, {"frequency_cm-1": 99, "symmetry": "E′", "allowed_in": "Raman and infrared", "gruneisen_parameter": 1.7, "slope_cm-1_per_GPa": 2.7, "kinetic_energy_and_motion": "Dy 76%, Te 22%"}, {"frequency_cm-1": 107, "symmetry": "A2′", "allowed_in": "neither Raman nor infrared", "gruneisen_parameter": 1.7, "slope_cm-1_per_GPa": 2.9, "kinetic_energy_and_motion": "Dy 100%"}, {"frequency_cm-1": 119, "symmetry": "A2″", "allowed_in": "infrared", "gruneisen_parameter": 2.1, "slope_cm-1_per_GPa": 4.1, "kinetic_energy_and_motion": "Dy 55%, Te 45%; stretches Dy–Te"}, {"frequency_cm-1": 124, "symmetry": "E′", "allowed_in": "Raman and infrared", "gruneisen_parameter": 1.7, "slope_cm-1_per_GPa": 3.5, "kinetic_energy_and_motion": "Te 60%, Dy 30%; stretches Dy–Te"}, {"frequency_cm-1": 127, "symmetry": "A1′", "allowed_in": "Raman", "gruneisen_parameter": 1.1, "slope_cm-1_per_GPa": 2.3, "kinetic_energy_and_motion": "Dy 100%"}, {"frequency_cm-1": 131, "symmetry": "E′", "allowed_in": "Raman and infrared", "gruneisen_parameter": 2.1, "slope_cm-1_per_GPa": 4.6, "kinetic_energy_and_motion": "Te 66%, Dy 33%; stretches Dy–Te"}, {"frequency_cm-1": 153, "symmetry": "E′", "allowed_in": "Raman and infrared", "gruneisen_parameter": 0.9, "slope_cm-1_per_GPa": 2.2, "kinetic_energy_and_motion": "Fe 60%, Dy 36%"}, {"frequency_cm-1": 202, "symmetry": "A2″", "allowed_in": "infrared", "gruneisen_parameter": 0.61, "slope_cm-1_per_GPa": 2.0, "kinetic_energy_and_motion": "Fe 91%"}], "bulk_modulus_GPa": 61, "percent_change_of_axes_for_1_percent_of_volume": {"a": 0.28, "c": 0.43}}, "ground_state": {"method": "r²SCAN+rVV10", "program": "our DFT code", "energy_above_hull_meV_per_atom": 3, "magnetic_order_without_4f_moments": "ferromagnetic"}, "notes_on_the_results": {"notes": ["If it's really a metal, free electrons largely hide the infrared lines.", "A separate calculation of its harmonic spectrum, by frozen waves, found no imaginary mode at its own wavevectors.", "The remaining notes are on the crystal's structure and ground state.", "Its lanthanide's own metal may have a lower magnetic order or stacking than we have counted, which could raise the energy above the hull slightly."]}, "run_times": {"this_property": ["Our DFT code, r²SCAN+rVV10 relaxation in a fixed cell, 5 runs (9 atoms, 468 k-points, spin-polarised): from 52 s (1 step) to 75 s (4 steps) on 16 vCPUs (AMD EPYC), summing to 4.8 min.", "Our DFT code, r²SCAN+rVV10 finite-difference Γ-point phonons with their ground state, 3 runs (9 atoms, 468 k-points, spin-polarised): 18 to 22 min each on 16 vCPUs (Intel Xeon), summing to 62 min.", "Together these used 18 vCPU-hours."]}}